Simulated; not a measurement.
{"formula": "CaGa2", "space_group": "Imma", "property": "Bader charges", "method": {"name": "r²SCAN, with Bader's analysis of the density", "program": "our DFT code", "known_error": "In our tests on over 100 crystals, our DFT code's and VASP's mean charges of an element differed by 0.01 e in the median, and by about 0.3 e at most, in perchlorates, where our DFT code's match a calculation with all the electrons."}, "notes": ["A Bader charge is not an oxidation state: in a salt it's usually smaller, and in an alloy it also counts how the atoms share the space.", "Our own script averages the atoms' charges, and gives any maximum of the density on a bond between two like atoms of a non-metal or metalloid to those atoms.", "Electrons between the atoms, as in an electride, count as an atom's unless the density has a maximum there."], "caution": "The crystal's structure or ground state is in some doubt; see the notes after the results.", "values": {"mean_charges_e": {"Ca": 1.33, "Ga": -0.67}, "mean_basin_volumes_Å3": {"Ca": 14.5, "Ga": 24.2}}, "structure": {"cell": {"a": 4.51, "b": 7.348, "c": 7.588}, "sites": [["Ca", "4e", 0, 0.25, 0.0431], ["Ga", "8h", 0, 0.0615, 0.661]], "relaxed_in": "r²SCAN", "starting_structure": "a calculated one from the Alexandria database"}, "ground_state": {"method": "r²SCAN", "program": "our DFT code", "energy_above_hull_meV_per_atom": 22, "magnetic_order": "none"}, "notes_on_the_results": {"notes": ["The remaining notes are on the crystal's structure and ground state.", "The crystal lies 22 meV per atom above another structure of this formula, one from the Materials Project in space group P6_3/mmc."]}, "run_times": {"this_property": ["Our DFT code, r²SCAN single point with Bader charges (6 atoms, 768 k-points): 23 s on 4 vCPUs (Intel Xeon)."]}}